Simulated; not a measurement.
{"formula": "BiGaCr2S6", "space_group": "P2_1/m", "property": "altermagnetism and spin splitting", "method": {"name": "r²SCAN", "program": "dft", "known_error": "Its classing of a given order agreed with a second analysis for all 137 antiferromagnets in our tests, so it is as sure as the calculated order and structure."}, "notes": ["In the calculated order, spins are parallel out to 6.07 Å, and opposed in all of the Cr1–Cr1 pairs at 6.13 Å and in none of the Cr2–Cr2 pairs at 6.25 Å. An element's sites are numbered as they come in the structure. The real crystal's pattern can be another.", "The values leave out spin–orbit coupling.", "The remaining notes are on the crystal's structure and ground state.", "With spin–orbit coupling a gap in r²SCAN is usually too narrow, so it needn't be nearer the real one than the gap without.", "r²SCAN can choose the wrong magnetic order, or give one to a crystal that really has none."], "caution": "The crystal's structure or ground state is in some doubt; see the notes after the results.", "structure": {"cell": {"a": 10.769, "b": 3.654, "c": 11.616, "beta": 115.67}, "sites": [["Bi", "2e", 0.0894, 0.25, 0.3681], ["Ga", "2e", 0.6587, 0.25, 0.9042], ["Cr", "2e", 0.244, 0.25, 0.764], ["Cr", "2e", 0.4569, 0.25, 0.3583], ["S", "2e", 0.0412, 0.25, 0.8035], ["S", "2e", 0.249, 0.25, 0.1498], ["S", "2e", 0.4499, 0.25, 0.7216], ["S", "2e", 0.6396, 0.25, 0.5684], ["S", "2e", 0.649, 0.25, 0.0928], ["S", "2e", 0.8549, 0.25, 0.3911]], "relaxed_in": "r²SCAN", "starting_structure": "a calculated one from the Open Quantum Materials Database"}, "values": {"is_altermagnet": false, "largest_spin_moment_within_a_sphere_μB": 2.78}, "ground_state": {"method": "r²SCAN", "program": "dft", "energy_above_hull_meV_per_atom": 4, "magnetic_order": "antiferromagnetic"}, "notes_on_the_results": {"notes": ["It isn't an altermagnet, since a translation takes one spin's atoms to the other's, which makes the two spins' bands the same at every k-point. None of the orders that were searched is one.", "The remaining notes are on the crystal's structure and ground state.", "The ground state's band edges weren't searched for again with spin–orbit coupling, so its gap with that may be too wide.", "Without a U, the gap in r²SCAN of a compound with moments on an open d shell can be several times too narrow."]}}